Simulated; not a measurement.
{"formula": "YAuTe2", "space_group": "R3m", "property": "phonon spectrum", "method": {"name": "harmonic phonons by finite displacements in r²SCAN+rVV10", "program": "The DFT code for the forces and phonopy 4.13 for the dynamical matrices, with our own scripts for the force constants, their interpolation and the sums", "known_error": "In our tests of r²SCAN on insulators without moments, the highest optical frequency at Γ, without any longitudinal shift, was typically 1.3% from the measured one (91 crystals) and the entropy at 298 K 1.2% (62), with nine in ten within about 6 and 4%, but one soft polar mode was 30% too low. Those tests had phonopy's usual interpolation, and not this one, which hasn't been tested against measurement. It's least sure for the softest sound waves, which it can make too stiff or too soft, and so for the displacements, above all in layers, chains or molecules."}, "notes": ["The force constants are from frozen waves at 4 distinct wavevectors, on a superlattice that is at least 9 Å across.", "The LO–TO splitting is from Born charges and ε∞ found by perturbation theory with r²SCAN.", "The optical frequencies at Γ are without the shift of the longitudinal modes.", "The sums over the modes are given whether or not the crystal survives to each temperature, and leave out anharmonicity and thermal expansion.", "An instability between the calculated wavevectors could be missed, as could a weak one to a uniform strain.", "The Debye temperature is that of a Debye spectrum with the same mean frequency, and can lie far from the usual one, which rests on the sound waves.", "Wavevectors q are in the reciprocal axes of the conventional cell.", "The values leave out spin–orbit coupling.", "The remaining notes are on the crystal's structure and ground state.", "Without spin–orbit coupling, a narrow gap in r²SCAN+rVV10 of a compound of Sb, Te, Hg or Tl can be too wide as well as too narrow.", "With spin–orbit coupling a gap in r²SCAN+rVV10 is usually too narrow, so it needn't be nearer the real one than the gap without."], "caution": "Some of these results are doubtful; see the notes after them.", "structure": {"cell": {"a": 4.527, "c": 20.987}, "sites": [["Y", "3a", 0, 0, 0], ["Au", "3a", 0, 0, 0.4032], ["Te", "3a", 0, 0, 0.26], ["Te", "3a", 0, 0, 0.7781]], "relaxed_in": "r²SCAN+rVV10", "starting_structure": "a calculated one from the Alexandria database"}, "values": {"has_imaginary_modes": false, "highest_frequency_cm-1": 192, "optical_frequencies_at_gamma_cm-1": [70, 70, 74, 117, 128, 128, 163, 163, 168], "highest_longitudinal_frequency_at_gamma_cm-1": 179, "frequencies_at_zone_boundary_cm-1": {"q = (0, 0, 3/2)": [18, 18, 30, 68, 68, 79, 111, 129, 129, 163, 163, 175], "q = (0, 1/2, 1)": [30, 32, 44, 71, 75, 88, 115, 136, 139, 144, 161, 192], "q = (1/2, 0, 1/2)": [32, 36, 44, 74, 75, 93, 115, 135, 139, 145, 160, 188]}, "dispersion_cm-1": {"(ζ, 0, 0)": {"ζ = 0": [0, 0, 0, 70, 70, 74, 117, 128, 132, 163, 168, 179], "ζ = 3/8*": [32, 35, 48, 73, 73, 90, 114, 137, 137, 145, 161, 188], "ζ = 3/4*": [29, 36, 54, 69, 71, 82, 110, 133, 137, 153, 162, 181], "ζ = 9/8*": [24, 25, 38, 69, 72, 76, 111, 130, 131, 163, 164, 175], "ζ = 3/2": [30, 32, 44, 71, 75, 88, 115, 136, 139, 144, 161, 192]}, "(ζ, ζ, 0)": {"ζ = 0": [0, 0, 0, 70, 70, 74, 117, 128, 132, 163, 168, 179], "ζ = 1/6*": [28, 41, 53, 66, 77, 81, 112, 134, 136, 150, 164, 184], "ζ = 1/4*": [32, 42, 49, 69, 82, 86, 112, 134, 135, 149, 168, 183], "ζ = 1/3*": [32, 39, 49, 69, 84, 88, 113, 132, 134, 151, 173, 179], "ζ = 1/2": [30, 32, 44, 71, 75, 88, 115, 136, 139, 144, 161, 192]}, "(0, 0, ζ)": {"ζ = 0": [0, 0, 0, 70, 70, 76, 117, 128, 128, 163, 163, 175], "ζ = 3/8*": [8, 8, 12, 70, 70, 76, 116, 128, 128, 163, 163, 175], "ζ = 3/4*": [13, 13, 21, 69, 69, 77, 114, 129, 129, 163, 163, 175], "ζ = 9/8*": [17, 17, 28, 69, 69, 78, 112, 129, 129, 163, 163, 175], "ζ = 3/2": [18, 18, 30, 68, 68, 79, 111, 129, 129, 163, 163, 175]}}, "density_of_states": {"bin_width_cm-1": 10, "percent_of_modes": [0, 1, 3, 11, 7, 3, 6, 10, 7, 1, 0, 8, 1, 16, 5, 2, 9, 2, 7, 0]}, "mean_frequency_cm-1": 102, "mean_frequency_by_element_cm-1": {"Y": 137, "Au": 68, "Te": 102}, "debye_temperature_of_the_mean_frequency_K": 196, "widest_gap_cm-1": 16, "branch_groups": [{"branches": 3, "range_cm-1": [0, 55], "kinetic_energy_percent": {"Au": 59, "Te": 30, "Y": 11}}, {"branches": 3, "range_cm-1": [66, 93], "kinetic_energy_percent": {"Te": 68, "Y": 16, "Au": 16}}, {"branches": 1, "range_cm-1": [109, 117], "kinetic_energy_percent": {"Te": 76, "Au": 21}}, {"branches": 5, "range_cm-1": [128, 192], "kinetic_energy_percent": {"Te": 46, "Y": 43, "Au": 11}}], "zero_point_energy_meV_per_atom": 19.0, "vibrational_free_energy_meV_per_atom": {"50 K": 17, "100 K": 9, "200 K": -23, "298 K": -66, "600 K": -242, "1000 K": -536}, "vibrational_entropy_J_per_K_mol_atoms": {"50 K": 9.8, "100 K": 21.7, "200 K": 37.2, "298 K": 46.8, "600 K": 64.0, "1000 K": 76.7}, "isochoric_heat_capacity_J_per_K_mol_atoms": {"50 K": 13.4, "100 K": 20.4, "200 K": 23.6, "298 K": 24.3, "600 K": 24.8, "1000 K": 24.9}, "isochoric_specific_heat_at_298_K_J_per_g_K": 0.18, "mean_on_site_force_constant_N_per_m": {"Y": 111, "Au": 76, "Te": 90}, "rms_displacement_along_one_axis_at_298_K_Å": {"Y": 0.116, "Au": 0.142, "Te": 0.114}, "rms_displacement_along_one_axis_at_0_K_Å": {"Y": 0.043, "Au": 0.042, "Te": 0.041}, "rms_displacement_by_axis_at_298_K_Å": {"Y": {"c": 0.135, "perpendicular to c": 0.105}, "Au": {"c": 0.179, "perpendicular to c": 0.12}, "Te": {"c": 0.122, "perpendicular to c": 0.11}}}, "ground_state": {"method": "r²SCAN+rVV10", "program": "dft", "energy_above_hull_meV_per_atom": 76, "magnetic_order": "none"}, "notes_on_the_results": {"notes": ["For the interpolation, each force constant, apart from the dipoles' part, which is summed by Ewald's method, is shared among its pair's periodic images, with weights that fall as the seventh power of their distance, and the shares are then adjusted to meet Born and Huang's conditions of rotational invariance and zero stress. That leaves the modes at the superlattice's own wavevectors as they were calculated.", "The zone's boundary is listed only where a wave doubles the cell. The softest mode there has 44% of its kinetic energy on Te, 39% on Au and 16% on Y, and moves the atoms mostly perpendicular to c.", "The displacements are rough, since they rest on long waves that slide layers, chains or molecules past one another.", "The dispersion's lines are in the reciprocal axes of the conventional cell, and run from Γ up to the wave that doubles the primitive cell. A point with * is interpolated, which is least sure for the lowest branches, and can make a real mode imaginary, or an imaginary one real. At ζ = 0 the longitudinal modes have their shift for that direction. On a superlattice under 10 Å across, a low mode with * can be off by half or more, as one was in our test of HfVGe.", "The remaining notes are on the crystal's structure and ground state.", "Another structure of this formula, one from Alexandria in space group Cm, lies 33 meV per atom below the crystal."]}, "run_times": {"this_property": ["r²SCAN+rVV10 single point (4 atoms, 512 k-points): 20 s on 4 vCPUs (Intel Xeon).", "r²SCAN+rVV10 single point, 28 runs: from 15 s to 49 s (both of those: 8 atoms, 256 k-points) on 16 vCPUs, summing to 13 min.", "r²SCAN DFPT permittivity and Born charges with their ground state (4 atoms, 320 k-points, further k-points of its own for the field's response): 48 s on 16 vCPUs (Intel Xeon).", "phonopy, phonon spectrum and thermal properties from given force constants (4 atoms): 1 s on 4 vCPUs (Intel Xeon).", "phonopy, phonon spectrum and thermal properties from given force constants (4 atoms): 2 s on 1 vCPU (Intel Xeon).", "phonopy, phonon density of states from given force constants (4 atoms): 1 s on 1 vCPU (Intel Xeon).", "phonopy, phonon dispersion from given force constants (4 atoms): 1 s on 1 vCPU (Intel Xeon).", "Together these used 3.7 vCPU-hours."]}}